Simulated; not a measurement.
{"property": "migration barrier of a dopant or an impurity", "host": "W", "host_structure": "bcc", "guest": "Al", "defect": "Al on a site of W, paired with a vacancy of W", "definition": "The highest point of the lowest path that was found on which the guest can travel without end in at least one direction, counted from the defect's lowest form (a form is a relaxed local minimum). As for diffusion in equilibrium, the path needn't pass through that form, though a guest that starts there has to get out of it first. Only paths on which the vacancy stays within 4.5 Å of the guest's site count, so the path has any way that the vacancy needs round the guest as well as their exchange. It leaves out the energy to form the vacancy.", "method": "Plane-wave PAW DFT in our DFT code, on the host's r²SCAN lattice, with the supercell fixed and all atoms free. Forms were relaxed from many starts and joined by climbing-image elastic bands, in r²SCAN at 420 eV, in 128 sites with 2×2×2 k-points. In all it took 11 relaxations and 12 bands in r²SCAN. r²SCAN's barrier is from single points on the deciding structures, at 520 eV with 4×4×4 k-points. It has no spin polarisation. There is no zero-point, thermal, spin–orbit or added dispersion term.", "known_errors": "r²SCAN missed 10 measured activation energies of solutes in Cu and Al by 0.23 eV on average (at worst 0.56 too low). No other host was checked. The search can miss a lower form or path. A second one, with other random starts and twice the effort, moved 3 of 97 barriers by over 0.1 eV. VASP, on the same structures, came within 0.02 eV of 18 r²SCAN barriers of closed-shell defects in hosts with a gap, on average, and 0.11 at worst.", "migration_barrier_eV": {"r2SCAN": 2.13}, "r2SCAN_barrier_is_for_travel": "in all three dimensions", "highest_hop_in_which_the_guest_moves": {"top_over_the_lowest_form_eV": {"r2SCAN": 0.68}, "top_over_its_own_lower_end_in_r2SCAN_as_relaxed_eV": 0.68}, "diffusion_by_thermal_vacancies": {"about": "The activation energy is the formation energy, less the binding (positive if they attract), plus the migration barrier, all in r²SCAN.", "r2SCAN_vacancy_formation_eV": 3.67, "r2SCAN_binding_of_the_lowest_pair_eV": 0.25, "r2SCAN_activation_energy_eV": 5.55}, "directions": {"about": "These are r²SCAN's as relaxed, and those by extent count from form A. Directions and planes are in the conventional cell, and stand for their equivalents, which together may span more dimensions than one path does. All but the lowest had a lighter search, and so are upper bounds.", "r2SCAN_barriers_by_extent_of_travel_eV": {"in all three dimensions": 1.94}}, "path": {"about": "Structures and energies here are r²SCAN's as relaxed, before the final single points, and energies count from form A. A letter stands for all of a form's copies by symmetry, and a hop may be taken either way. Up to five of the lowest forms are listed, with those on the path. Other atoms than those named may lie well off their sites.", "forms": {"A": {"r2SCAN_energy_eV": 0.0, "is": "Al on a site of W, with a site of W empty 2.7 Å from its own. Nearest to the guest are 10 W at 2.73 to 3.02 Å and 3 W at 3.24 Å."}, "B": {"r2SCAN_energy_eV": 0.27, "is": "Al on a site of W, with a site of W empty 4.5 Å from its own. Nearest to the guest are 8 W at 2.77 to 2.78 Å and 6 W at 3.12 to 3.14 Å."}, "C": {"r2SCAN_energy_eV": 0.48, "is": "Al on a site of W, with a site of W empty 3.2 Å from its own. Nearest to the guest are 8 W at 2.77 Å and 5 W at 3.12 to 3.14 Å."}}, "hops": [{"hop": 1, "between": ["A", "B"], "largest_moves": "W by 2.7 Å", "r2SCAN_energies_along_it_eV": [0.0, 0.46, 1.38, 1.88, 1.94, 1.75, 0.81, 0.27], "is_the_highest": true}, {"hop": 2, "between": ["A", "A"], "largest_moves": "Al by 2.4 Å", "r2SCAN_energies_along_it_eV": [0.0, 0.18, 0.56, 0.68, 0.56, 0.18, 0.0]}], "a_sequence_of_hops_that_repeats": [1, 1, 2], "at_the_highest_saddle": "Nearest to the guest are 14 W at 2.73 to 3.28 Å."}, "r2SCAN_as_relaxed_by_sites_in_the_supercell_eV": {"128": 1.94}, "structures": {"about": "The cells are the host's r²SCAN ones. The atoms are those within 4.5 Å of the guest, in Å from it, as r²SCAN relaxed them. The saddle needn't lie beside the lowest form.", "space_group": "Im-3m (229)", "conventional_cell_ang": [[3.169, 0.0, 0.0], [0.0, 3.169, 0.0], [0.0, 0.0, 3.169]], "supercell_ang": [[0.0, 12.676, 0.0], [12.676, 0.0, 0.0], [0.0, 0.0, -12.676]], "lowest_form": ["Al 0.00 0.00 0.00", "W 1.51 1.51 1.70", "W 1.51 -1.70 -1.51", "W -1.70 1.51 -1.51", "W 1.49 -1.68 1.68", "W -1.68 1.49 1.68", "W -1.68 -1.68 -1.49", "W -1.68 -1.68 1.68", "W 3.02 -0.08 0.08", "W -0.09 3.02 0.08", "W -0.09 -0.08 -3.02", "W -0.10 -0.10 3.23", "W -0.10 -3.23 0.10", "W -3.23 -0.10 0.10", "W 3.05 3.05 0.08", "W 3.05 -0.08 -3.05", "W -0.08 3.05 -3.05", "W 3.07 -0.10 3.28", "W 3.07 -3.28 0.10", "W -0.10 3.07 3.28", "W -0.10 -3.28 -3.07", "W -3.28 3.07 0.10", "W -3.28 -0.10 -3.07"], "highest_saddle": ["Al 0.00 0.00 0.00", "W 1.51 1.51 1.69", "W -1.68 1.53 -1.55", "W 1.53 -1.68 -1.55", "W -1.66 -1.66 -1.53", "W 1.51 -1.69 1.65", "W -1.69 1.51 1.65", "W -1.67 -1.67 1.65", "W -0.06 -0.06 -3.06", "W -0.13 3.08 0.08", "W 3.08 -0.13 0.08", "W -0.08 -0.08 3.20", "W -3.22 -0.08 0.06", "W -0.08 -3.22 0.06", "W 2.25 2.25 -0.80", "W -0.04 3.08 -3.07", "W 3.08 -0.04 -3.07", "W 3.09 -0.09 3.24", "W -0.09 3.09 3.24", "W -3.25 -0.08 -3.11", "W -0.08 -3.25 -3.11"]}, "warnings_in_any_run_including_those_set_aside": {"cutoff_below_recommended": "The cutoff of 420 eV is below the recommended 500 eV."}, "run_times": ["a stretch of the search, which is many r²SCAN relaxations and elastic bands, in our DFT code, 3 runs (127 atoms): 1,255 to 6,287 s each on 32 vCPUs (AMD EPYC).", "r²SCAN single point, at the higher cutoff and on the finer mesh, in our DFT code, 5 runs (127 atoms): 297 to 477 s each on 16 vCPUs (AMD EPYC, Intel Xeon).", "r²SCAN single point, at the higher cutoff and on the finer mesh, in our DFT code, 5 runs (127 atoms): 410 to 514 s each on 32 vCPUs (AMD EPYC).", "r²SCAN relaxation and single point of a cell without the pair, in our DFT code, 3 runs (127 to 128 atoms): 449 to 486 s each on 16 vCPUs (AMD EPYC).", "r²SCAN relaxation and single point of a cell without the pair, in our DFT code, 3 runs (127 to 128 atoms): 595 to 635 s each on 32 vCPUs (AMD EPYC)."]}